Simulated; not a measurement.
{"formula": "MoO3Cl", "space_group": "P1", "property": "electric field gradients and quadrupole couplings", "method": {"name": "r²SCAN+rVV10", "program": "dft", "known_error": "In our tests on 74 crystals, 83 quadrupole couplings of various elements lay typically 10% from the measured ones, and within 25% four times in five, though small ones can be far off."}, "notes": ["The gradients are for atoms at rest. Vzz is the tensor's principal value of largest size. A coupling is the size of eQVzz/h, for the isotope's tabulated quadrupole moment Q (Stone, IAEA, INDC(NDS)-0833, 2021). A site's number counts its element's sites in the structure's order."], "caution": "Some of these results are doubtful; see the notes after them.", "structure": {"cell": {"a": 3.769, "b": 7.148, "c": 7.5, "alpha": 62.18, "beta": 80.53, "gamma": 90.1}, "sites": [["Mo", "1a", 0, 0, 0], ["Mo", "1a", 0.1839, 0.5734, 0.8486], ["O", "1a", 0.0808, 0.7629, 0.9555], ["O", "1a", 0.1018, 0.2937, 0.89], ["O", "1a", 0.2646, 0.7232, 0.5937], ["O", "1a", 0.5613, 0.0226, 0.9367], ["O", "1a", 0.6208, 0.534, 0.9135], ["O", "1a", 0.9266, 0.9069, 0.2542], ["Cl", "1a", 0.61, 0.441, 0.4385], ["Cl", "1a", 0.7901, 0.2029, 0.3886]], "relaxed_in": "r²SCAN+rVV10", "starting_structure": "a calculated one from the Alexandria database"}, "values": {"sites": {"Mo1": {"Vzz_1e21_V_per_m2": 15.0, "asymmetry": 0.31, "isotope": "95Mo", "quadrupole_coupling_size_MHz": 7.99, "highest_NQR_line_MHz": 2.35}, "Mo2": {"Vzz_1e21_V_per_m2": 14.8, "asymmetry": 0.33, "isotope": "95Mo", "quadrupole_coupling_size_MHz": 7.85, "highest_NQR_line_MHz": 2.31}, "O1": {"Vzz_1e21_V_per_m2": 6.71, "asymmetry": 0.23, "isotope": "17O", "quadrupole_coupling_size_MHz": 4.15, "highest_NQR_line_MHz": 1.23}, "O2": {"Vzz_1e21_V_per_m2": 6.8, "asymmetry": 0.17, "isotope": "17O", "quadrupole_coupling_size_MHz": 4.21, "highest_NQR_line_MHz": 1.26}, "O3": {"Vzz_1e21_V_per_m2": -1.29, "asymmetry": 0.11, "isotope": "17O", "quadrupole_coupling_size_MHz": 0.798, "highest_NQR_line_MHz": 0.239}, "O4": {"Vzz_1e21_V_per_m2": 3.91, "asymmetry": 0.86, "isotope": "17O", "quadrupole_coupling_size_MHz": 2.42, "highest_NQR_line_MHz": 0.656}, "O5": {"Vzz_1e21_V_per_m2": 3.89, "asymmetry": 0.96, "isotope": "17O", "quadrupole_coupling_size_MHz": 2.41, "highest_NQR_line_MHz": 0.642}, "O6": {"Vzz_1e21_V_per_m2": -1.17, "asymmetry": 0.27, "isotope": "17O", "quadrupole_coupling_size_MHz": 0.722, "highest_NQR_line_MHz": 0.214}, "Cl1": {"Vzz_1e21_V_per_m2": 55.6, "asymmetry": 0.02, "Vzz_axis": "towards a neighbouring Cl", "isotope": "35Cl", "quadrupole_coupling_size_MHz": 110, "highest_NQR_line_MHz": 55.0}, "Cl2": {"Vzz_1e21_V_per_m2": 54.7, "asymmetry": 0.05, "Vzz_axis": "towards a neighbouring Cl", "isotope": "35Cl", "quadrupole_coupling_size_MHz": 108, "highest_NQR_line_MHz": 54.0}}}, "ground_state": {"method": "r²SCAN+rVV10", "program": "dft", "energy_above_hull_meV_per_atom": 86, "magnetic_order": "none"}, "notes_on_the_results": {"notes": ["By Löwdin's projections, Cl1's p orbital along the axis of Vzz holds 1.05 electrons, and the two across it 1.98 each on average; Cl2's p orbital along the axis of Vzz holds 1.06 electrons, and the two across it 1.98 each on average. These counts move charge from anions to cations, so they compare only between sites with like neighbours, and to about 0.03 electron. In our tests such counts followed large changes of a gradient, but not always those of about 10%.", "Where the asymmetry is near 1, Vzz's sign and axis say little.", "The remaining notes are on the crystal's structure and ground state.", "The crystal's relaxation moved far from the starting structure.", "At its size, the gap in r²SCAN+rVV10 is typically 20 to 40% too narrow, by our tests, and can be under half the real one."]}, "run_times": {"this_property": ["r²SCAN+rVV10 single point with electric field gradients (10 atoms, 240 k-points): 21 s on 16 vCPUs (Intel Xeon).", "r²SCAN+rVV10 single point (10 atoms, 240 k-points): 13 s on 16 vCPUs (Intel Xeon).", "Together these used 9.1 vCPU-minutes."]}}